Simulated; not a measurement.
{"formula": "CuI", "space_group": "F-43m", "property": "the electronic and static permittivities, Born charges and optical vibrations at Γ", "method": {"name": "the dielectric response, starting from the crystal as relaxed in LDA", "program": "our DFT code", "run_in": "LDA", "as_run": ["Our DFT code calculated the response to a field and the vibrations at Γ by perturbation theory in LDA, for the relaxed crystal. The k-mesh may be coarse for the vibrations. It wasn't refined further, since a small error in their forces would change the static permittivity by under 4%."], "by_quantity": ["birefringence: LDA, of the electrons alone, at long wavelengths; in size", "refractive index: LDA, of the electrons alone, at long wavelengths"], "in_general": "Perturbation theory gives the electronic permittivity and, except in most magnets, the Born charges. Where it can't take the ground state's functional, another stands in. Harmonic vibrations give the ions' part. Against measurements, r²SCAN's electronic permittivity was typically 5% off (HSE06's 2%), at worst 31% high or 66% low, and the top frequency 3%. Across 120 crystals, r²SCAN's static permittivity was typically 4% off below 20, and 21% above. Our DFT code gives the electrons' response and force constants. A repeat uses VASP. Our own scripts take slopes where runs give only forces or Berry phases, impose symmetry and sum rules, find the modes, and apply Gonze and Lee's formulas.", "caveats": ["In our tests r²SCAN's ε∞ was 7% above measurement in GaAs, but 29% in Cu₂O, whose band edge has d states."]}, "notes": ["Our DFT code calculated the response to a field and the vibrations at Γ by perturbation theory in LDA, for the relaxed crystal. The k-mesh may be coarse for the vibrations. It wasn't refined further, since a small error in their forces would change the static permittivity by under 4%."], "caution": "Some of these results are doubtful; see the notes after them.", "structure": {"cell": {"a": 5.864}, "sites": [["Cu", "4a", 0, 0, 0], ["I", "4c", 0.25, 0.25, 0.25]], "relaxed_in": "LDA", "starting_structure": "a measured one from the Crystallography Open Database"}, "values": {"electronic_permittivity": 6.8, "static_permittivity": 7.7, "refractive_index": 2.607, "birefringence": 0, "lowest_optical_vibration_at_Γ_in_cm⁻¹": 155, "highest_vibration_at_Γ_without_the_longitudinal_shift_in_cm⁻¹": 155, "highest_vibration_at_Γ_with_the_longitudinal_shift_in_cm⁻¹": 165}, "notes_on_the_results": {"notes": ["Electronic permittivity ε∞, with the ions held: 6.80. Well below the gap and above the vibrations, the mean gives a refractive index of 2.607. In LDA, whose gaps are usually too narrow, the least direct gap is only 1.22 eV, so the index and the figures that follow from it may be too large. In our tests r²SCAN's ε∞ was 7% above measurement in GaAs, but 29% in Cu₂O, whose band edge has d states.", "Born charges in e, as means over directions: Cu +0.96, I −0.96.", "Static permittivity, with the ions free and the cell held: 7.69. The ions' part comes from the vibration at 155 cm⁻¹, whose kinetic energy is 67% Cu and 33% I.", "Optical vibrations at Γ, without the longitudinal shift, in cm⁻¹: 155* (×3). Those marked * are infrared-active. With the field that a long polar wave brings, the highest frequency in any direction is 165 cm⁻¹."], "on_the_method": {"caveats": ["In LDA, whose gaps are usually too narrow, the least direct gap is only 1.22 eV, so the index and the figures that follow from it may be too large."]}}, "run_times": {"this_calculation": ["Our DFT code, LDA DFPT Γ-point phonons, permittivity and Born charges with their ground state (2 atoms, 432 k-points, 864-point k-mesh for the field's response in a reduced basis): 88 s on 4 vCPUs (Intel Xeon)."]}}